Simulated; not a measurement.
{"formula": "Mg2Ag4In3", "space_group": "R-3m", "property": "relaxed structure and formation energy", "method": {"name": "r²SCAN", "program": "dft", "known_error": "On alloys and other crystals with few anions or none in our tests, it missed measured formation enthalpies by 0.05 eV per atom and volumes by 1.5% on average. Its competing phases and elements may have used any of our builds. Put on one zero, their energies agreed within 0.13 meV per atom in nine of ten, but about one magnetic run in fifty ended in another state."}, "notes": ["The hull is built from a list of measured and predicted phases of these elements, in the same method. Most of those were relaxed by a learned potential and then loosely by DFT, which in a few left the potential's cell as it was.", "In our tests the cohesive energies of 22 transition metals missed by 0.4 eV per atom on average, and a compound carries its elements' errors in proportion.", "The states at the Fermi level are averaged over about 0.1 eV.", "A label such as Ag1 counts that element's sites, in the structure's order.", "The formation energy is relative to hcp Mg, fcc Ag and tetragonal In.", "Our list of phases has no other structure of this formula, so none was compared."], "values": {"formation_energy_eV_per_atom": -0.135, "energy_above_hull_meV_per_atom": 8, "cohesive_energy_eV_per_atom": 2.59, "band_gap_eV": 0.0, "states_at_fermi_level_per_eV_per_atom": 0.22, "unenhanced_sommerfeld_coefficient_mJ_per_K2_per_mol_of_atoms": 0.52, "density_g_per_cm3": 7.51, "volume_Å3_per_atom": 20.25, "magnetic_order": "none", "dimensions_of_bonding": 3, "is_polar": false, "nearest_neighbours_Å": {"Ag–In": 2.78, "Mg–Ag": 2.84}, "neighbours": {"Mg": "7 Ag (3 at 2.84, 3 at 2.85 and 1 at 3.03 Å) and 6 In (3 at 3.33 and 3 at 3.38 Å)", "Ag1": "5 In (1 at 2.78, 1 at 2.81 and 3 at 2.94 Å), 3 Mg at 2.85 Å and 3 Ag at 3.21 Å", "Ag2": "4 Mg (3 at 2.84 and 1 at 3.03 Å), 4 In (1 at 2.85 and 3 at 2.92 Å) and 3 Ag at 3.21 Å", "In1": "8 Ag (2 at 2.81 and 6 at 2.92 Å) and 6 Mg at 3.33 Å", "In2": "5 Ag (1 at 2.78, 1 at 2.85 and 3 at 2.94 Å), 3 In at 3.17 Å and 3 Mg at 3.38 Å"}, "lowest_mixture_of_other_formulas": [{"formula": "MgAg2In", "space_group": "Fm-3m", "share_of_atoms": 0.667, "formation_energy_eV_per_atom": -0.159, "structure_is_from": "the Materials Project"}, {"formula": "AgIn2", "space_group": "Fm-3m", "share_of_atoms": 0.167, "formation_energy_eV_per_atom": -0.066, "structure_is_by_analogy": true}, {"formula": "MgAgIn", "space_group": "P-62m", "share_of_atoms": 0.167, "formation_energy_eV_per_atom": -0.159, "structure_is_from": "Alexandria"}], "energy_above_that_mixture_meV_per_atom": 8}, "structure": {"cell": {"a": 4.697, "c": 28.611}, "sites": [["Mg", "6c", 0, 0, 0.401], ["Ag", "6c", 0, 0, 0.0983], ["Ag", "6c", 0, 0, 0.2952], ["In", "3a", 0, 0, 0], ["In", "6c", 0, 0, 0.1954]], "relaxed_in": "r²SCAN", "before_relaxation": {"source": "a calculated one from the Alexandria database", "space_group": "P-1", "cell": {"a": 4.556, "b": 4.96, "c": 9.097, "alpha": 80.09, "beta": 86.26, "gamma": 64.74}, "sites": [["Mg", "2i", 0.3446, 0.331, 0.786], ["Ag", "2i", 0.0142, 0.0036, 0.6741], ["Ag", "2i", 0.325, 0.3331, 0.1085], ["In", "1a", 0, 0, 0], ["In", "2i", 0.3222, 0.3312, 0.4286]]}}, "notes_on_the_results": {"notes": ["DFT reaches this structure both by itself and after a learned potential has taken the relaxation's first steps. No distortion of lower symmetry was looked for, except any that an order of spins or orbitals brings, so the crystal may be unstable against one.", "The crystal's relaxation began in space group P-1 with 9 atoms in the primitive cell, and ended within 0.03 Å of the higher symmetry of space group R-3m.", "The AgIn₂ in the mixture lies 19 meV per atom below a measured form, which is in space group I4/mcm (COD 1509415).", "No lower state came from starting with parallel spins."]}, "run_times": {"relaxation_and_ground_state": ["The learned potential PET-MAD, first guess at the structure, which DFT may not use (9 atoms): 12 s on 4 vCPUs (AMD EPYC).", "r²SCAN single point, 3 runs (9 atoms): from 19 s (60 k-points, spin-polarised) to 21 s (72 k-points, spin-polarised) on 4 vCPUs (AMD EPYC), summing to 59 s.", "r²SCAN single point, 2 runs (9 atoms, 192 k-points, spin-polarised, light settings): 8 to 13 s each on 16 vCPUs (AMD EPYC).", "r²SCAN relaxation, 7 runs (9 atoms): from 10 s (96 k-points, 5 steps) to 40 s (252 k-points, 13 steps) on 16 vCPUs (AMD EPYC), summing to 3.2 min.", "r²SCAN single point with band energies (9 atoms, 252 k-points, bands at 622 k-points): 21 s on 16 vCPUs (AMD EPYC).", "Together these used 67 vCPU-minutes."]}}